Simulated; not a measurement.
{"molecule": "Pd(OAc)", "what": "How (acetato)palladium ionises, takes up an electron and breaks into ions, in the gas", "formula": "C2H3O2Pd", "ligands": {"OAc": "acetato"}, "about": "Each species is calculated as one molecule in vacuum, in its lowest form found. Molecules are chosen to fill series, and some have never been made.", "series": ["The ions of M(OAc), in the gas", "The ions of PdX, in the gas", "Ions by the loss of OAc from M(OAc), in the gas", "Ions by the loss of X from PdX, in the gas"], "method": {"program": "PySCF 2.15.1, with density fitting. Our own code converges most of its orbitals, by direct minimisation, moves the atoms, and does some of its sums in a faster order.", "structures": "Relaxed in ωB97X-D3(BJ) and def2-TZVP (def2-SVP on C and H past 12 atoms), with core potentials beyond Kr, and with diffuse s and p functions for an anion. Differences of its forces gave the harmonic vibrations. Hirshfeld's charges and spins rest on spherical, spin-restricted Hartree–Fock atoms in their ground configurations, with fractional fillings.", "search": "A neutral's shapes, conformers and spins were searched with the learned potential OrbMol-v2, and then with DFT. Each ion was relaxed in its likely spins, first in def2-SVP, from the neutral's structure, from forms that the potential proposed and, with up to 8 atoms, from stretched and bent ones. It's the lowest form that any start reached, even if its bonds changed. Other isomers weren't searched for, and may lie lower.", "energies": "Differences of single points on those structures, with all electrons and scalar relativity (X2C), in x2c-TZVPPall with diffuse s, p and d functions (on H, x2c-TZVPall with a diffuse s). Each electronic state is the lowest found in ωB97X-D3(BJ), and the other methods start from it. Open shells are unrestricted, and so is a singlet where that was found to lower it. The main method is ωB97M-V, whose VV10 term is added after convergence, and B2GP-PLYP is a double hybrid. Each species has the spin that is lowest in ωB97M-V, unless all three other functionals put another lower. PBE0, and r²SCAN more so, tend to spread a hole or an extra electron too widely, which makes such ions too stable. An anion counts only if it holds its electron, in ωB97M-V and at its own structure, since the energy of one that doesn't depends on the basis.", "CCSD(T)": "On BHandHLYP's determinant of the same state, in x2c-QZVPPall with diffuse s to f functions (on H, x2c-TZVPPall with diffuse s and p). The empty orbitals are cut to the natural ones with fillings over about 10⁻⁴, and MP2 adds the rest. The valence is correlated, with the outer core of groups 1 to 12 and the filled d shell of groups 13 and 14. It isn't extrapolated to a complete basis.", "shared_terms": "Every method's value includes the same spin–orbit shift, from two-component X2C with Boettger's screening, in a split-valence basis, with 30% exact and 70% non-collinear Slater exchange, whose spin part is scaled where a transition metal's spin would otherwise change. In tests that scaling itself lowered a state by up to 0.14 eV (2% of an ionisation energy), and which states had it isn't recorded. The shift can also miss much of a degenerate level's lowering, which matters most in small radicals of heavy metals. Adiabatic values and thresholds are for 0 K, with the same unscaled zero-point energies. Vertical ones have none. An affinity is positive where the anion lies below the neutral.", "neutrals_whose_search_was_refined_in_PBE0-D3(BJ)_in_dft": ["Pd(OAc)", "OAc"]}, "checks_against_measurements": ["On 24 measured vertical ionisation energies of transition metals' compounds (d⁰ and d¹⁰ halides and oxides, metallocenes and two carbonyls), ωB97M-V is off by a mean of 0.22 eV (2.3%), which passes the limit of 5% that was set beforehand, as do its trends. It had no case like this one, so this counts as unchecked.", "On 23 measured adiabatic ionisation energies of transition metals' compounds (small oxides, carbonyls, Cp compounds and three monofluorides), ωB97M-V is off by a mean of 0.22 eV (2.9%), which passes the limit of 5% that was set beforehand, as do its trends. It had no case like this one, so this counts as unchecked.", "On 36 measured adiabatic electron affinities of transition metals' compounds (mostly oxides and carbonyls, with only two halides), ωB97M-V is off by a mean of 0.20 eV (9.8%), which passes the limit of 12% that was set beforehand, as do its trends. It had no case like this one, so this counts as unchecked.", "On 14 measured vertical detachment energies (two thirds of them of metal halides' closed-shell anions), ωB97M-V is off by a mean of 0.13 eV (2.7%), but that is too few to judge. It gave no value for 1 more. Its mean signed error is -2.0%, and its largest is 0.22 eV. Its differences between related molecules are 17% off, and 5 of the 5 that are clearly not zero have the right sign. The other methods' mean errors are PBE0-D3(BJ) 11.1% on 14, r²SCAN-D4 15.0% on 14, B2GP-PLYP-D3(BJ) 5.4% on 14, CCSD(T) 1.2% on 14.", "On 16 measured thresholds of dissociative ionisation (of halomethanes, three hydrides and three carbonyls), ωB97M-V is off by a mean of 0.25 eV (2.1%), which passes the limit of 3% that was set beforehand, as do its trends. It had no case like this one, so this counts as unchecked.", "Vertical affinities and the other thresholds have no check of their own."], "check_of_the_search": "120 of these molecules, of up to 25 atoms, were drawn at random and calculated again from other starts, with twice the search. Of 63 main-group ones, 59 kept their ionisation energies and adiabatic affinity within 0.05 eV (about 0.5% of an ionisation energy), and in 1 a value changed by over 0.2 eV or only one search found the ion. Of 57 with a transition metal, 54 kept their ionisation energies and adiabatic affinity within 0.05 eV (about 0.5% of an ionisation energy), and in none a value changed by over 0.2 eV or only one search found the ion.", "check_in_a_second_code": "Psi4 1.11 repeated ωB97M-V's single points for 56 small molecules drawn at random, from its own first guess and with no search for the electronic state. Of 99 adiabatic ionisation energies and affinities, 88 agree within 0.02 eV (about 0.2% of an ionisation energy, or 1% of an affinity), and 9 differ by over 0.1 eV. In 8 of those Psi4's total energies are the higher, as they would be if it stopped in a higher state. The median difference is 0.3 meV. ", "doubts": ["Some of these results are doubtful; see the notes after them."], "ionisation": {"vertical_ionisation_energy": {"eV": {"ωB97M-V": 9.15, "PBE0-D3(BJ)": 8.98, "r²SCAN-D4": 8.74, "B2GP-PLYP-D3(BJ)": 9.16, "CCSD(T)": 9.03}, "agreement": "They agree on its sign, and span 0.42 eV (5% of ωB97M-V's)."}, "adiabatic_ionisation_energy": {"eV": {"ωB97M-V": 8.62, "PBE0-D3(BJ)": 8.52, "r²SCAN-D4": 8.34, "B2GP-PLYP-D3(BJ)": 8.51, "CCSD(T)": 8.42}, "agreement": "They agree on its sign, and span 0.28 eV (3% of ωB97M-V's).", "of_which_eV": {"zero-point": 0.0, "spin–orbit": -0.01}}, "the_ion's_relaxation_from_the_neutral's_structure_in_ωB97M-V_eV": -0.51, "the_orbital_that_is_emptied_in_ωB97M-V": {"percent_on": {"Pd 4d": 59, "O 2p": 37}, "rms_radius_Å": 1.5, "note": "One of the two states is a broken-symmetry singlet, which can make this orbital too local.", "without_that_electron_it_is_a": "singlet"}}, "attachment": {"vertical_electron_affinity": {"eV": {"ωB97M-V": 0.77, "PBE0-D3(BJ)": 0.69, "r²SCAN-D4": 0.89, "B2GP-PLYP-D3(BJ)": 1.0, "CCSD(T)": 0.9}, "agreement": "They agree on its sign, and span 0.31 eV (40% of ωB97M-V's)."}, "adiabatic_electron_affinity": {"the_ion_is": "rearranged", "eV": {"ωB97M-V": 1.35, "PBE0-D3(BJ)": 1.31, "r²SCAN-D4": 1.28, "B2GP-PLYP-D3(BJ)": 1.55, "CCSD(T)": 1.42}, "agreement": "They agree on its sign, and span 0.27 eV (20% of ωB97M-V's).", "of_which_eV": {"zero-point": 0.02, "spin–orbit": -0.02}}, "anion's_vertical_detachment_energy": {"the_ion_is": "rearranged", "eV": {"ωB97M-V": 2.33, "PBE0-D3(BJ)": 2.25, "r²SCAN-D4": 2.25, "B2GP-PLYP-D3(BJ)": 2.57, "CCSD(T)": 2.52}, "agreement": "They agree on its sign, and span 0.32 eV (14% of ωB97M-V's).", "of_which_eV": {"spin–orbit": -0.03}}, "the_ion's_relaxation_from_the_neutral's_structure_in_ωB97M-V_eV": -0.58, "the_extra_electron's_orbital_in_the_relaxed_anion_in_ωB97M-V": {"percent_on": {"Pd 4d": 70, "O 2p": 15, "Pd 5s": 8, "beyond the free atoms' filled and partly filled shells": 7}, "rms_radius_Å": 1.5, "without_that_electron_it_is_a": "doublet"}, "notes": ["Pd(OAc)⁻ has 1 stretched or broken Pd–O bond (4.23 Å).", "A spectrum is unlikely to show the adiabatic value, since that form is so unlike the neutral, and a barrier may lie between them.", "In the search's def2-SVP, the lowest form with the neutral's bonds is a singlet 0.2 eV higher, which may not be a minimum."]}, "breaking": {"a_threshold_is": "The least energy that an electron has to bring, for two parts at rest in their lowest forms. An ion can appear later than that, since no barrier or rate of breaking is calculated, and attachment happens only at the molecule's resonances, which aren't calculated either. A negative threshold means that the step gives out energy. To break a bond into neutrals or an ion pair, an electron usually has to excite the molecule first, which can take several eV more than the energy given. Only the breaks that are listed were calculated, and another, such as one within a ligand or the loss of H2 or HX, may need less.", "breaks": [{"parts": [{"species": "Pd", "name": "palladium atom", "spins": {"Pd": "singlet", "Pd⁺": "doublet", "Pd⁻": "doublet"}, "in_ωB97M-V_eV": {"adiabatic ionisation energy": 8.28, "adiabatic electron affinity": 0.2}}, {"species": "OAc", "name": "the neutral radical of the acetato ligand", "spins": {"OAc": "doublet", "OAc⁺": "singlet", "OAc⁻": "singlet"}, "in_ωB97M-V_eV": {"adiabatic ionisation energy, to OAc⁺ (rearranged)": 7.61, "adiabatic electron affinity": 3.23}, "notes": ["OAc⁺ has 1 stretched or broken C–C bond (2.47 Å) and 1 new C–O contact at a bonding distance (1.56 Å).", "In the search's def2-SVP, the lowest form with the neutral's bonds is a triplet 3.3 eV higher, which may not be a minimum."]}], "thresholds": [{"bond dissociation energy at 0 K": "Pd(OAc) → Pd + OAc", "eV": {"ωB97M-V": 2.8, "PBE0-D3(BJ)": 2.8, "r²SCAN-D4": 3.01, "B2GP-PLYP-D3(BJ)": 2.78, "CCSD(T)": 3.02}, "agreement": "They agree on its sign, and span 0.24 eV (9% of ωB97M-V's).", "of_which_eV": {"zero-point": -0.1, "spin–orbit": 0.03}}, {"dissociative ionisation": "e⁻ + Pd(OAc) → Pd⁺ + OAc + 2 e⁻", "eV": {"ωB97M-V": 11.09, "PBE0-D3(BJ)": 11.08, "r²SCAN-D4": 11.33, "B2GP-PLYP-D3(BJ)": 11.1, "CCSD(T)": 11.25}, "agreement": "They agree on its sign, and span 0.25 eV (2% of ωB97M-V's).", "of_which_eV": {"zero-point": -0.1, "spin–orbit": -0.12}, "dissociation_energy_of_Pd(OAc)⁺_into_these_in_ωB97M-V_eV": 2.47}, {"dissociative ionisation": "e⁻ + Pd(OAc) → Pd + OAc⁺ (rearranged) + 2 e⁻", "eV": {"ωB97M-V": 10.41, "PBE0-D3(BJ)": 10.67, "r²SCAN-D4": 11.03, "B2GP-PLYP-D3(BJ)": 10.4, "CCSD(T)": 10.67}, "agreement": "They agree on its sign, and span 0.63 eV (6% of ωB97M-V's).", "of_which_eV": {"zero-point": 0.0, "spin–orbit": 0.03}, "dissociation_energy_of_Pd(OAc)⁺_into_these_in_ωB97M-V_eV": 1.79}, {"dissociative attachment": "e⁻ + Pd(OAc) → Pd⁻ + OAc", "eV": {"ωB97M-V": 2.6, "PBE0-D3(BJ)": 2.22, "r²SCAN-D4": 2.23, "B2GP-PLYP-D3(BJ)": 2.33, "CCSD(T)": 2.47}, "agreement": "They agree on its sign, and span 0.38 eV (15% of ωB97M-V's).", "of_which_eV": {"zero-point": -0.1, "spin–orbit": 0.03}, "dissociation_energy_of_Pd(OAc)⁻_into_these_in_ωB97M-V_eV": 3.95}, {"dissociative attachment": "e⁻ + Pd(OAc) → Pd + OAc⁻", "eV": {"ωB97M-V": -0.43, "PBE0-D3(BJ)": -0.22, "r²SCAN-D4": 0.15, "B2GP-PLYP-D3(BJ)": -0.39, "CCSD(T)": -0.23}, "agreement": "They disagree on its sign, and span 0.58 eV (135% of ωB97M-V's).", "of_which_eV": {"zero-point": -0.06, "spin–orbit": 0.03}, "dissociation_energy_of_Pd(OAc)⁻_into_these_in_ωB97M-V_eV": 0.92}, {"ion pair": "e⁻ + Pd(OAc) → Pd⁺ + OAc⁻ + e⁻", "eV": {"ωB97M-V": 7.86, "PBE0-D3(BJ)": 8.06, "r²SCAN-D4": 8.47, "B2GP-PLYP-D3(BJ)": 7.93, "CCSD(T)": 8.0}, "agreement": "They agree on its sign, and span 0.61 eV (8% of ωB97M-V's).", "of_which_eV": {"zero-point": -0.06, "spin–orbit": -0.12}}]}], "notes": ["In ωB97M-V the lowest dissociative ionisation here is e⁻ + Pd(OAc) → Pd + OAc⁺ (rearranged) + 2 e⁻, at 10.41 eV. It's the lowest in the other methods too.", "Of the thresholds given, the lowest whose ion keeps its own bonds is e⁻ + Pd(OAc) → Pd⁺ + OAc + 2 e⁻, at 11.09 eV.", "In ωB97M-V the lowest dissociative attachment here is e⁻ + Pd(OAc) → Pd + OAc⁻, at -0.43 eV. It's the lowest in the other methods too."]}, "structures": [{"species": "Pd(OAc)", "spin": "doublet", "⟨S²⟩_in_ωB97M-V": 0.75, "in_ωB97X-D3(BJ)": {"parts": [{"part": "Pd", "count": 1, "Hirshfeld_charge_e": 0.49, "Hirshfeld_spin": 0.81}, {"part": "OAc", "count": 1, "distances_Å": {"Pd–O": [2.167, 2.168]}, "Hirshfeld_charge_e": -0.49, "Hirshfeld_spin": 0.19}], "angles_degrees": {"O–Pd–O": [61]}, "zero_point_energy_eV": 1.385, "harmonic_wavenumbers_cm⁻¹": "36 126 170 314 456 622 698 964 1030 1078 1388 1464 1480 1525 1563 3084 3159 3189", "atoms_Å": "Pd 0.000 0.000 0.000; O 1.367 1.671 -0.199; C 0.570 2.207 -1.025; C 0.928 3.518 -1.669; O -0.519 1.633 -1.327; H 1.603 4.083 -1.027; H 0.026 4.089 -1.886; H 1.438 3.309 -2.613"}}, {"species": "Pd(OAc)⁺", "spin": "singlet", "spins_relaxed": ["singlet", "triplet"], "electronic_energies_of_other_low_spins_over_this_one_eV": {"triplet": {"ωB97M-V": 0.45, "PBE0-D3(BJ)": 0.35, "r²SCAN-D4": 0.37, "B2GP-PLYP-D3(BJ)": 0.54}}, "starts_relaxed": {"by the learned potential": 32, "by DFT": 6}, "in_ωB97X-D3(BJ)": {"parts": [{"part": "Pd", "count": 1, "Hirshfeld_charge_e": 0.9}, {"part": "OAc", "count": 1, "distances_Å": {"Pd–O": [1.962, 1.962]}, "Hirshfeld_charge_e": 0.1}], "angles_degrees": {"O–Pd–O": [66]}, "zero_point_energy_eV": 1.383, "harmonic_wavenumbers_cm⁻¹": "37 152 257 373 486 600 720 967 993 1069 1354 1399 1455 1465 1566 3074 3154 3192", "atoms_Å": "Pd 0.000 0.000 0.000; O 1.327 1.434 -0.185; C 0.556 2.092 -0.976; C 0.911 3.373 -1.601; O -0.555 1.476 -1.167; H 1.554 3.944 -0.930; H 0.005 3.925 -1.855; H 1.467 3.157 -2.520"}}, {"species": "Pd(OAc)⁻", "spin": "singlet", "spins_relaxed": ["singlet", "triplet"], "starts_relaxed": {"by the learned potential": 28, "by DFT": 7}, "in_ωB97X-D3(BJ)": {"parts": [{"part": "Pd", "count": 1, "Hirshfeld_charge_e": -0.1}, {"part": "OAc", "count": 1, "distances_Å": {"Pd–O": [2.157, 4.231]}, "Hirshfeld_charge_e": -0.9}], "angles_degrees": {"O–Pd–O": [16]}, "zero_point_energy_eV": 1.362, "harmonic_wavenumbers_cm⁻¹": "66 69 117 272 464 617 674 926 1023 1062 1351 1416 1465 1474 1677 3048 3122 3136", "atoms_Å": "Pd 0.000 0.000 0.000; O -0.812 0.319 -1.972; C -0.069 0.407 -3.003; C 1.443 0.274 -2.758; O -0.463 0.595 -4.164; H 1.642 -0.649 -2.207; H 1.772 1.099 -2.119; H 1.994 0.287 -3.701"}}], "notes_on_the_results": {"doubts": ["In ωB97M-V, Pd(OAc)⁺ at the neutral's structure is a mixture of spins (⟨S²⟩ is 0.57, against 0.00 for a pure singlet), and no energy is corrected for that.", "The run of Pd(OAc)⁺ at the neutral's structure with spin–orbit coupling didn't converge in its own spin, so its values lack that shift.", "The run of Pd(OAc)⁻ at the neutral's structure with spin–orbit coupling didn't converge in its own spin, so its values lack that shift."]}, "run_times": ["ωB97X-D3(BJ) relaxations of a neutral species, with its vibrations, and its single points in four functionals and with spin–orbit coupling, and its ions at that structure, its Hartree–Fock orbitals and its dipole in small fields, in PySCF, 3 runs (1 to 8 atoms): 61 to 1,604 s each on 4 vCPUs (AMD EPYC).", "CCSD(T) in a quadruple-zeta basis, in PySCF, 6 runs (8 atoms): 238 to 1,620 s each on 16 vCPUs (AMD EPYC).", "search over the ions' shapes, conformers and spins, with the learned potential OrbMol-v2, 2 runs (7 to 8 atoms): 48 to 53 s each on 4 vCPUs (AMD EPYC).", "ωB97X-D3(BJ) relaxations of a cation, with its vibrations, and its single points in four functionals and with spin–orbit coupling, in PySCF, 3 runs (1 to 8 atoms): 54 to 1,592 s each on 4 vCPUs (AMD EPYC).", "ωB97X-D3(BJ) relaxations of an anion, with its vibrations, and its single points in four functionals and with spin–orbit coupling, in PySCF, 3 runs (1 to 8 atoms): 40 to 1,806 s each on 4 vCPUs (AMD EPYC).", "CCSD(T) in a quadruple-zeta basis, in PySCF, 3 runs (1 atoms): 18 to 28 s each on 4 vCPUs (AMD EPYC).", "CCSD(T) in a quadruple-zeta basis, in PySCF, 3 runs (7 atoms): 28 to 250 s each on 8 vCPUs (AMD EPYC).", "a repeat of two charges' ωB97M-V single points, for the orbital between them, in PySCF (8 atoms): 118 s on 4 vCPUs (AMD EPYC)."]}